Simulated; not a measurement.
{"formula": "V4O3F9", "space_group": "P1", "property": "relaxed structure and formation energy", "method": {"name": "r²SCAN+U (U = 1 eV on V)", "program": "dft", "known_error": "On oxides and halides with a U in our tests, it missed measured formation enthalpies by 0.03 eV per atom and volumes by 1% on average. Its competing phases and elements may have used any of our builds. Put on one zero, their energies agreed within 0.13 meV per atom in nine of ten, but about one magnetic run in fifty ended in another state."}, "notes": ["DFT took every step of the relaxation. No distortion of lower symmetry was looked for, except any that an order of spins or orbitals brings, so the crystal may be unstable against one.", "The hull is built from a list of measured and predicted phases of these elements, in the same method. Most of those were relaxed by a learned potential and then loosely by DFT, which in a few left the potential's cell as it was.", "The energies of the metals with a U, and of O₂, F₂ and Cl₂, each have a shift that is fitted to measured formation enthalpies.", "In our tests on fluorides of Cr and Co, the method favoured the metal's higher valence by about 0.2 eV per metal atom, which bears on the energy above the hull.", "A label such as V1 counts that element's sites, in the structure's order.", "The formation energy is relative to V's fitted energy, O₂'s fitted energy and F₂'s fitted energy.", "In our tests on five chlorides and bromides, the gap in r²SCAN with a U was up to 1.5 eV too narrow. We have tested no fluoride, whose gap may be several eV too narrow.", "r²SCAN+U can choose the wrong magnetic order, or give one to a crystal that really has none."], "caution": "Some of these results are doubtful; see the notes after them.", "structure": {"cell": {"a": 5.133, "b": 5.284, "c": 17.05, "alpha": 83.16, "beta": 81.38, "gamma": 61.2}, "sites": [["V", "1a", 0, 0, 0], ["V", "1a", 0.0985, 0.1162, 0.6219], ["V", "1a", 0.2347, 0.2981, 0.2486], ["V", "1a", 0.3578, 0.4171, 0.8783], ["V", "1a", 0.4715, 0.5254, 0.5003], ["V", "1a", 0.5667, 0.6566, 0.1251], ["V", "1a", 0.7471, 0.7857, 0.7478], ["V", "1a", 0.8443, 0.9311, 0.3798], ["O", "1a", 0.1942, 0.8552, 0.5629], ["O", "1a", 0.2524, 0.8364, 0.084], ["O", "1a", 0.2576, 0.6934, 0.9338], ["O", "1a", 0.4224, 0.4714, 0.2107], ["O", "1a", 0.7502, 0.1956, 0.437], ["O", "1a", 0.9267, 0.9678, 0.7109], ["F", "1a", -0.0015, 0.449, 0.6877], ["F", "1a", 0.0144, 0.0659, 0.2877], ["F", "1a", 0.2102, 0.2149, 0.9613], ["F", "1a", 0.2443, 0.682, 0.4107], ["F", "1a", 0.2467, 0.3295, 0.5409], ["F", "1a", 0.4481, 0.0782, 0.816], ["F", "1a", 0.4568, 0.1038, 0.3388], ["F", "1a", 0.4773, 0.9395, 0.6654], ["F", "1a", 0.5097, 0.9498, 0.192], ["F", "1a", 0.5175, 0.56, 0.7861], ["F", "1a", 0.6995, 0.72, 0.4612], ["F", "1a", 0.7008, 0.3673, 0.5892], ["F", "1a", 0.7122, 0.3201, 0.0615], ["F", "1a", 0.7497, 0.1788, 0.9094], ["F", "1a", 0.7809, 0.7983, 0.0407], ["F", "1a", 0.9366, 0.5914, 0.3156], ["F", "1a", 0.9699, 0.5861, 0.8366], ["F", "1a", 0.971, 0.432, 0.1664]], "relaxed_in": "r²SCAN+U (U = 1 eV on V)", "before_relaxation": {"source": "a calculated one from the Materials Project", "space_group": "P1", "cell": {"a": 5.106, "b": 5.276, "c": 16.938, "alpha": 83.31, "beta": 81.34, "gamma": 61.21}, "sites": [["V", "1a", 0, 0, 0], ["V", "1a", 0.0929, 0.1188, 0.6216], ["V", "1a", 0.2262, 0.3031, 0.2474], ["V", "1a", 0.3535, 0.4195, 0.8775], ["V", "1a", 0.4642, 0.5308, 0.4993], ["V", "1a", 0.5622, 0.659, 0.1249], ["V", "1a", 0.7416, 0.7876, 0.7471], ["V", "1a", 0.8365, 0.9368, 0.3785], ["O", "1a", 0.1895, 0.8531, 0.5608], ["O", "1a", 0.2386, 0.8462, 0.0821], ["O", "1a", 0.2542, 0.7021, 0.934], ["O", "1a", 0.4174, 0.4808, 0.2086], ["O", "1a", 0.7426, 0.2065, 0.4368], ["O", "1a", 0.9242, 0.9738, 0.7093], ["F", "1a", 0.0025, 0.4505, 0.6865], ["F", "1a", 0.0039, 0.0742, 0.2851], ["F", "1a", 0.2028, 0.2235, 0.9618], ["F", "1a", 0.2399, 0.6878, 0.4086], ["F", "1a", 0.2421, 0.3301, 0.5381], ["F", "1a", 0.4372, 0.0854, 0.8147], ["F", "1a", 0.4432, 0.1144, 0.3393], ["F", "1a", 0.4789, 0.9395, 0.6619], ["F", "1a", 0.5109, 0.9547, 0.1905], ["F", "1a", 0.5117, 0.5642, 0.784], ["F", "1a", 0.6924, 0.7274, 0.4612], ["F", "1a", 0.6934, 0.3719, 0.5887], ["F", "1a", 0.7006, 0.3285, 0.0586], ["F", "1a", 0.7493, 0.1811, 0.9086], ["F", "1a", 0.7693, 0.8083, 0.0379], ["F", "1a", 0.9224, 0.6022, 0.314], ["F", "1a", 0.96, 0.5943, 0.8375], ["F", "1a", 0.9703, 0.4353, 0.1621]]}}, "values": {"formation_energy_eV_per_atom": -2.958, "energy_above_hull_meV_per_atom": 2, "band_gap_eV": 0.96, "gap_is_direct": false, "least_direct_gap_eV": 1.02, "density_g_per_cm3": 3.51, "volume_Å3_per_atom": 12.5, "magnetic_order": "ferromagnetic", "kind_of_order_is_decided_in_this_method": false, "net_moment_μB_per_formula_unit": 5.0, "dimensions_of_bonding": 3, "is_polar": true, "nearest_neighbours_Å": {"V–O": 1.63, "V–F": 1.9}, "neighbours": {"V1": "2 O at 1.89 and 1.91 Å and 4 F (1 at 1.90, 2 at 1.92 and 1 at 2.00 Å) [VO₂F₄ octahedron]", "V2 and V6": "2 O (1 at 1.64 and 1 at 1.92 Å) and 4 F at 1.92 to 2.02 Å [VO₂F₄ octahedron, uneven bonds, angles 83 to 98°]", "V3, V4, V7 and V8": "1 O at 1.63 to 1.66 Å and 5 F at 1.91 to 2.04 Å [VOF₅ octahedron, uneven bonds, angles 82 to 99°]", "V5": "4 F (1 at 1.90, 1 at 1.91 and 2 at 1.92 Å) and 2 O at 1.95 and 1.96 Å [VF₄O₂ octahedron]", "O1, O2, O3, O4, O5 and O6": "2 V (1 at 1.63 to 1.66 and 1 at 1.89 to 1.96 Å) (151 to 157° apart)", "F1, F2, F3, F4, F5, F6, F7, F8, F9, F10, F11, F12, F13, F14, F15, F16, F17 and F18": "2 V at 1.90 to 2.04 Å (144 to 157° apart)"}, "shortest_distances_of_other_pairs_Å": {"V–V": 3.45}, "lowest_mixture_of_other_formulas": [{"formula": "VOF2", "space_group": "Cc", "share_of_atoms": 0.5, "formation_energy_eV_per_atom": -2.88, "structure_is_from": "our own calculations"}, {"formula": "V2OF5", "space_group": "C2", "share_of_atoms": 0.5, "formation_energy_eV_per_atom": -3.04, "structure_is_from": "the Materials Project"}], "energy_above_that_mixture_meV_per_atom": 2}, "notes_on_the_results": {"notes": ["Through its 1 to 2 O and 4 to 5 F, each V shares corners with 6 V (V–O/F–V 144 to 157°).", "Started from a learned potential's guess instead, DFT ends with 24 of the 32 atoms over 0.15 Å from the places that are given, by up to 1.02 Å for F, in a cell that is strained by up to 5%. That is 48 meV lower for all 32 atoms together, though on another k-mesh.", "Another structure of this formula, one from the Materials Project in space group C2, lies 4 meV per atom above the crystal, which counts as a tie, and has nearly the same volume.", "The magnetic order is undecided, since the lowest states are too close to rank with confidence.", "Occupations of the d shells' natural orbitals, out of 1 for each spin, with U = 1 eV on V: V1, majority 0.93, 0.88, 0.25, 0.21, 0.15 and minority 0.21, 0.19, 0.10, 0.08 × 2; V2, majority 0.94, 0.36, 0.35, 0.30, 0.21 and minority 0.29, 0.20, 0.18 × 2, 0.08; V3, majority 0.98, 0.36, 0.32, 0.27, 0.20 and minority 0.28, 0.19 × 2, 0.18, 0.08; V4, majority 0.98, 0.39, 0.32, 0.25, 0.20 and minority 0.28, 0.19, 0.18, 0.17, 0.08. Other sites are left out.", "The electrons with a U may settle in several states, and this is the lowest that a search found in this cell.", "The band gap is indirect, from a point near k = (0.21, −0.3, 0.45) to Γ. Both edges of the gap belong to the majority spin. The least direct gap within one spin lies at the zone-boundary point k = (0.5, 0, 0.5). Here k is in the reciprocal axes of the conventional cell."]}, "run_times": {"relaxation_and_ground_state": ["The learned potential PET-OMat, first guess at the structure, which DFT may not use (32 atoms): 26 s on 4 vCPUs (Intel Xeon).", "r²SCAN+U single point, 131 runs: from 7 s (32 atoms, 16 k-points, spin-polarised, light settings) to 5.1 min (32 atoms, 112 k-points, spin-polarised) on 16 vCPUs, summing to 2.5 h.", "r²SCAN+U search for the lowest filling of the orbitals, 4 runs (32 atoms, 9 k-points, spin-polarised, light settings): 44 s to 18 min each on 4 vCPUs, summing to 23 min.", "r²SCAN+U relaxation, 16 runs (spin-polarised): from 51 s (32 atoms, 30 k-points, 6 steps) to 5.7 min (64 atoms, 25 k-points, 8 steps) on 16 vCPUs, summing to 35 min.", "r²SCAN+U single point with band energies, 2 runs (32 atoms, 112 k-points, spin-polarised): 67 s (bands at 52 k-points) and 3.1 min (bands at 165 k-points) on 16 vCPUs.", "Together these used 53 vCPU-hours."]}}